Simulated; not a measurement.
{"material": "A stack of α-In₂Se₃ (fourfold side down), α-In₂Se₃ (fourfold side down) and α-In₂Se₃ (fourfold side up), from the bottom, stacked as AbBcA BcCaB CbAaC", "series": ["3 layers of α-In₂Se₃: the stacking changes"], "method": "Plane-wave PAW DFT in VASP, with static nuclei and a dipole correction, for a free-standing stack. It's relaxed in r²SCAN+rVV10 at 380 eV and 9×9 k-points, and again in each of rev-vdW-DF2, optB86b-vdW and LDA, on that method's own lattice. The lattice is the lone layer's. HSE06-D3(BJ) gives single points on the r²SCAN+rVV10 structures, at 350 eV and 6×6 k-points. Levels are generalised Kohn–Sham ones, on the mesh and the lines of symmetry, or for HSE06 on its mesh and at the main method's edges and valleys. Spin–orbit coupling is left out unless it's named, and starts with spin were tried in r²SCAN+rVV10. Each layer's type of structure is assumed, and it may never have been made in that form. The stacking is chosen, and keeps its threefold symmetry. It needn't be the lowest. Where a gap is closed, or so small that the smearing lets charge cross it, those k-points are too few. So unless a doubt says otherwise, the levels there, and any step and moved electrons, are from single points with 30×30 k-points and a smearing of 0.01 eV. So is the binding energy, while the structures keep the usual settings. The FFT grids are set by hand, so that compared runs share them, and VASP warns wherever one is under its accurate size.", "definitions": "A stacking's letters are its planes' sites from the bottom, with capitals for the anions and a space between layers. Two layers are parallel if the sites run the same way from the first plane of each to its second. The binding energy is against the layers alone on the same lattice, per area of one interface, and a spacing is between the facing planes of atoms. The potential's step is the electrostatic potential in the vacuum above less that below, and so is positive where the dipole points up. An electron's vacuum level is that much higher below than above. The polarisation is the dipole per area, which is ε₀ times the step. The moved electrons are those that cross the middle of a gap as the layers are put together. A rise is null if it's under 60 mV and the bands touch or overlap.", "known_errors": ["Against measurements, r²SCAN+rVV10's mean absolute error, as a share of their mean, is 16% for the steps of BN's and four dichalcogenides' parallel stacks of 2 to 6 layers (chiefly Wang et al., arXiv:2108.07659, and Cao et al., arXiv:2407.20303; 14 values, mostly too low; 18% in changes between like cases, with 13 of 16 the right way; mark met); 0.3% for hexagonal layers' lattice constants, against their bulk crystals' (11 values, mostly too high; 2.2% in changes between like cases, with 53 of 53 the right way; mark met); 1.6% for the distances between layers' middles, against their bulk crystals' (13 values, mostly too high; 3.4% in changes between like cases, with 67 of 67 the right way; mark met). The marks are our own, and were set beforehand.", "r²SCAN+rVV10's steps are 10% off measured ones in bilayers and 20% in thicker stacks, for BN and dichalcogenides. It puts MoS₂'s above those of WS₂, MoSe₂ and WSe₂, where the one study of all four puts it lowest.", "The LDA has no long-range dispersion. Its binding energies in an early sample of bilayers differ from r²SCAN+rVV10's by 34% (144 cases, mostly below, and 50% at worst).", "Band edges and gaps weren't checked against measurements. These methods' gaps, HSE06's included, are usually under a free layer's quasiparticle gap."], "doubts": ["Some of these results are doubtful; see the notes after them."], "layers": [{"layer": "α-In₂Se₃ (fourfold side down)", "structure": "of α-In₂Se₃'s type", "r²SCAN+rVV10": {"own_lattice_constant_A": 4.028, "strain_percent": 0.0, "size_of_its_own_step_V": 1.364}}, {"layer": "α-In₂Se₃ (fourfold side up)", "structure": "of α-In₂Se₃'s type", "r²SCAN+rVV10": {"own_lattice_constant_A": 4.028, "strain_percent": 0.0, "size_of_its_own_step_V": 1.364}}], "each_layer_against_the_one_below": ["parallel", "antiparallel"], "lattice_constant_A": {"r²SCAN+rVV10": 4.028, "rev-vdW-DF2": 4.057, "optB86b-vdW": 4.047, "LDA": 3.982}, "binding_energy_meV_per_A2": {"r²SCAN+rVV10": 16.01, "LDA": 11.66}, "spacings_from_the_bottom_A": {"r²SCAN+rVV10": [3.06, 3.065], "rev-vdW-DF2": [2.908, 2.913], "optB86b-vdW": [2.915, 2.92], "LDA": [2.752, 2.769]}, "potential's_step_mV": {"r²SCAN+rVV10": -1203.3, "rev-vdW-DF2": -764.8, "optB86b-vdW": -779.3, "LDA": -812.2, "HSE06-D3(BJ)": -1354.1}, "methods_agree_on_its_sign": "yes", "polarisation_pC_per_m": {"r²SCAN+rVV10": -10.654, "rev-vdW-DF2": -6.772, "optB86b-vdW": -6.9, "LDA": -7.191, "HSE06-D3(BJ)": -11.989}, "rise_of_the_mean_potential_at_the_atoms_from_each_layer_to_the_next_mV": {"r²SCAN+rVV10": [-1231.9, null], "rev-vdW-DF2": [-866.0, 79.2], "rev-vdW-DF2 with spin–orbit coupling": [-853.8, 84.4], "optB86b-vdW": [-879.8, 77.7], "LDA": [-949.5, 109.8], "HSE06": [-1344.0, -3.7]}, "electrons_moved_up_across_each_gap_1e12_per_cm2": {"r²SCAN+rVV10": [-3.21, -1.17]}, "note_on_the_edges": "In rev-vdW-DF2, rev-vdW-DF2 with spin–orbit coupling, optB86b-vdW and LDA the filled and empty bands cross or nearly touch, so there is little or no gap.", "gap_eV": {"r²SCAN+rVV10": -0.042, "HSE06": 0.169}, "valence_and_conduction_edges_against_the_vacuum_above_eV": {"r²SCAN+rVV10": [-5.28, -5.322], "HSE06": [-5.503, -5.334]}, "their_places": {"r²SCAN+rVV10": ["0.30 of the way from Γ to M, with 0%, 61% and 39% on the layers from the bottom", "Γ, with 90%, 9% and 1% on the layers from the bottom"], "HSE06": ["0.30 of the way from Γ to M, with 0%, 53% and 47% on the layers from the bottom", "Γ, with 93%, 7% and 1% on the layers from the bottom"]}, "r²SCAN+rVV10_structure": {"cell_A": [[3.4881, -2.0138, 0.0], [3.4881, 2.0138, 0.0], [0.0, 0.0, 41.0]], "fractional_positions": {"Se": "0.0000 0.0000 0.1783; 0.3333 0.3333 0.2699; 0.0000 0.0000 0.3430; 0.3333 0.3333 0.4177; 0.6667 0.6667 0.5092; 0.3333 0.3333 0.5823; 0.6667 0.6667 0.6571; 0.0000 0.0000 0.7302; 0.6667 0.6667 0.8218", "In": "0.3333 0.3333 0.2086; 0.6667 0.6667 0.3109; 0.6667 0.6667 0.4479; 0.0000 0.0000 0.5502; 0.3333 0.3333 0.6891; 0.0000 0.0000 0.7914"}}, "notes_on_the_results": {"doubts": ["In r²SCAN+rVV10, rev-vdW-DF2, rev-vdW-DF2 with spin–orbit coupling, optB86b-vdW and LDA the gap of the stack is under 0.15 eV, or closed (bands that overlap can show as a negative gap, or as a small positive one). So small a gap is rough, since the k-mesh and the smearing can move it by a few hundredths of an eV or more."]}, "run_times": ["r²SCAN+rVV10 relaxation in VASP, 3 runs (5 atoms): 115 to 306 s each on 8 vCPUs (AMD EPYC, Intel Xeon).", "r²SCAN+rVV10 relaxation in VASP (15 atoms): 1,125 s on 16 vCPUs (Intel Xeon).", "r²SCAN+rVV10 single point and bands in VASP, 2 runs (15 atoms): 700 to 1,211 s each on 32 vCPUs (AMD EPYC).", "r²SCAN+rVV10 single points in VASP (5 atoms): 318 s on 32 vCPUs (Intel Xeon).", "rev-vdW-DF2 relaxation in VASP, 3 runs (5 to 15 atoms): 144 to 616 s each on 8 vCPUs (AMD EPYC).", "rev-vdW-DF2 single point and bands in VASP (15 atoms): 283 s on 16 vCPUs (AMD EPYC).", "rev-vdW-DF2 single point and bands with spin–orbit coupling in VASP, 2 runs (15 atoms): 1,453 to 3,957 s each on 32 vCPUs (AMD EPYC, Intel Xeon).", "rev-vdW-DF2 single point and bands in VASP (15 atoms): 529 s on 32 vCPUs (Intel Xeon).", "rev-vdW-DF2 single points in VASP (5 atoms): 93 s on 16 vCPUs (AMD EPYC).", "optB86b-vdW relaxation in VASP, 3 runs (5 to 15 atoms): 130 to 565 s each on 8 vCPUs (AMD EPYC, Intel Xeon).", "optB86b-vdW single point and bands in VASP (15 atoms): 222 s on 16 vCPUs (Intel Xeon).", "optB86b-vdW single point and bands in VASP (15 atoms): 378 s on 32 vCPUs (Intel Xeon).", "optB86b-vdW single points in VASP (5 atoms): 218 s on 16 vCPUs (Intel Xeon).", "LDA relaxation in VASP, 3 runs (5 to 15 atoms): 52 to 1,196 s each on 8 vCPUs (AMD EPYC).", "LDA single point and bands in VASP (15 atoms): 616 s on 16 vCPUs (AMD EPYC).", "LDA single point and bands in VASP (15 atoms): 492 s on 32 vCPUs (Intel Xeon).", "LDA single points in VASP (5 atoms): 195 s on 16 vCPUs (Intel Xeon).", "r²SCAN+rVV10 single points with spin in VASP (15 atoms): 3,124 s on 16 vCPUs (AMD EPYC).", "r²SCAN+rVV10 single points of the layers, together and alone, in VASP (15 atoms): 1,958 s on 32 vCPUs (Intel Xeon).", "HSE06-D3(BJ) single point in VASP (15 atoms): 1,739 s on 32 vCPUs (Intel Xeon)."]}